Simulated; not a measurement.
{"material": "amorphous Nd₂Zn₂O₅ on Si", "family": "amorphous insulators on silicon, germanium and other cubic channels", "design": {"channel": "Si", "host": "Nd", "guest": "Zn", "share": 0.5, "nitrogen": 0}, "what": "one periodic stack of amorphous Nd₂Zn₂O₅ and Si(001), with two interfaces", "formula": "Nd26Zn26O81Si88", "method": "A stack is periodic, with two abrupt interfaces on Si(001), and has no native oxide, interlayer, hydrogen or fixed charge. The insulator has just enough extra anions to take the electrons of the faces' cut bonds. The insulator was melted and quenched between the faces by the learned potential PET-MAD, with every mass set to 25 u, under restraints that keep the channel whole, its back bonds free of anions, the anions apart and the film unpolarised. Then r²SCAN relaxed it for up to about eight steps at one k-point, with the channel's inner planes held, and lined up the two sides by the potentials at their atoms. The insulator's edges are medians over 6 cells of the glass alone, which PET-MAD quenched and r²SCAN relaxed. They are from PBE0 with 1/ε∞ of exact exchange, in one snapshot of PET-MAD's zero-point and 300 K vibrations. The channel's edges are HSE06's at r²SCAN's lattice, with the valence edge raised as spin–orbit coupling raises r²SCAN's. The code is our DFT code, but for the channel's lattice and spin–orbit shift and the glass's ε∞, which are VASP's.", "check_against_measurements": {"summary": "This method failed its check, against internal photoemission from one group on 12 channels and photoemission from seven groups on silicon. Between channels, a change in the insulator's conduction edge over the channel's valence edge was 0.68 eV off (root mean square), where 0.5 was allowed and predicting no change gives 0.70. A change of insulator was 0.69 eV off for electrons, against 0.64, and 0.87 for holes, against 0.92. Without silica, both were about twice as far off as predicting no change. Against internal photoemission, the conduction edges of insulators other than silica lay 0.5 eV too low on silicon, on average, and 0.5 eV too high on germanium. Barriers for holes were 0.7 eV too high on average, and Al₂O₃'s and HfO₂'s on silicon 0.9 to 2.3 eV too high. Nine of the alloy channels weren't compared, SiGe among them. The channel's gap, which the barrier for electrons subtracts, is unchecked, as are the density, the permittivity and the bonds.", "properties": {}}, "known_limit": "Where our DFT code holds a lanthanide's 4f shell in the core, it uses pslibrary's PAW files with an added f projector. That projector was set by agreement with VASP, so a repeat in VASP isn't wholly independent.", "caveats": ["The potential feels no long-range field, and it sets where the ions near the interface end up, and so the interface's dipole. Melting eight pairs again in r²SCAN moved their mean barriers by up to 0.7 eV, and the standard errors leave that out.", "A stack has a gap if r²SCAN gives it over 0.3 eV at its one k-point. The others are averaged in, and the mean is unsound if they are the majority.", "The learned potential treated Nd as La. DFT has Nd with its 4f shell in the core, so the edges leave out any 4f levels.", "By our own rule, a cell is partly crystallised if its cations' strongest Bragg peak is over half a perfect crystal's. Glassy ones have 0.15 to 0.4 of it, and some lie between.", "The hybrid's gaps of these glasses can miss those of real films by about 2 eV either way. Silica's is 9.9 eV against a measured 8.9 (Afanas'ev and Stesmans, 2000)."], "this_stack": {"electron_barrier_ev": 0.146, "hole_barrier_ev": 3.057, "r2scan_gap_at_one_k_point_ev": 0.178}, "mean_of_all_stacks": {"electron_barrier_ev": 0.673, "hole_barrier_ev": 2.53, "percent_with_a_gap": 70.0}, "partly_crystallised": false, "strongest_bragg_peak_of_the_cations": 0.186, "mean_atom_of_the_channel_faces": {"bonds_to_insulator_anions": 2.062, "bonds_to_insulator_cations": 0.0, "bonds_along_the_face": 0.0, "share_with_under_four_bonds": 0.0}, "largest_force_left_ev_angstrom": 0.717, "quench_ps": 14.7, "structure_from_learned_potential": {"lattice_angstrom": [[10.88, 0.0, 0.0], [0.0, 10.88, 0.0], [0.0, 0.0, 32.725]], "sites_fractional": [["Si", 0.056, 0.9829, 0.4345], ["Si", 0.2288, 0.2238, 0.4135], ["Si", 0.9832, 0.4696, 0.4148], ["Si", 0.2941, 0.7663, 0.4185], ["Si", 0.4835, 0.993, 0.4156], ["Si", 0.7798, 0.2573, 0.4143], ["Si", 0.5287, 0.5022, 0.4132], ["Si", 0.7179, 0.7286, 0.4193], ["Si", 0.1206, 0.365, 0.3713], ["Si", 0.3775, 0.1272, 0.373], ["Si", 0.1316, 0.8686, 0.378], ["Si", 0.3829, 0.6174, 0.3745], ["Si", 0.642, 0.371, 0.3723], ["Si", 0.8875, 0.1119, 0.3745], ["Si", 0.6266, 0.8778, 0.3759], ["Si", 0.8711, 0.6226, 0.3784], ["Si", 0.9936, 0.2437, 0.3309], ["Si", 0.2482, 0.9982, 0.3332], ["Si", 0.0, 0.7485, 0.3356], ["Si", 0.2496, 0.4984, 0.3332], ["Si", 0.504, 0.2526, 0.3326], ["Si", 0.7526, 0.0007, 0.3334], ["Si", 0.5018, 0.7508, 0.333], ["Si", 0.7548, 0.5038, 0.3317], ["Si", 0.125, 0.125, 0.2909], ["Si", 0.375, 0.375, 0.2909], ["Si", 0.125, 0.625, 0.2909], ["Si", 0.375, 0.875, 0.2909], ["Si", 0.625, 0.125, 0.2909], ["Si", 0.875, 0.375, 0.2909], ["Si", 0.625, 0.625, 0.2909], ["Si", 0.875, 0.875, 0.2909], ["Si", 0.0, 0.0, 0.2493], ["Si", 0.25, 0.25, 0.2493], ["Si", 0.0, 0.5, 0.2493], ["Si", 0.25, 0.75, 0.2493], ["Si", 0.5, 0.0, 0.2493], ["Si", 0.75, 0.25, 0.2493], ["Si", 0.5, 0.5, 0.2493], ["Si", 0.75, 0.75, 0.2493], ["Si", 0.125, 0.375, 0.2078], ["Si", 0.375, 0.125, 0.2078], ["Si", 0.125, 0.875, 0.2078], ["Si", 0.375, 0.625, 0.2078], ["Si", 0.625, 0.375, 0.2078], ["Si", 0.875, 0.125, 0.2078], ["Si", 0.625, 0.875, 0.2078], ["Si", 0.875, 0.625, 0.2078], ["Si", 0.0, 0.25, 0.1662], ["Si", 0.25, 0.0, 0.1662], ["Si", 0.0, 0.75, 0.1662], ["Si", 0.25, 0.5, 0.1662], ["Si", 0.5, 0.25, 0.1662], ["Si", 0.75, 0.0, 0.1662], ["Si", 0.5, 0.75, 0.1662], ["Si", 0.75, 0.5, 0.1662], ["Si", 0.125, 0.125, 0.1247], ["Si", 0.375, 0.375, 0.1247], ["Si", 0.125, 0.625, 0.1247], ["Si", 0.375, 0.875, 0.1247], ["Si", 0.625, 0.125, 0.1247], ["Si", 0.875, 0.375, 0.1247], ["Si", 0.625, 0.625, 0.1247], ["Si", 0.875, 0.875, 0.1247], ["Si", 0.9975, 0.0035, 0.0855], ["Si", 0.2528, 0.2498, 0.0827], ["Si", 0.999, 0.5024, 0.0808], ["Si", 0.2503, 0.7497, 0.0826], ["Si", 0.4985, 0.0008, 0.0815], ["Si", 0.7471, 0.2544, 0.0825], ["Si", 0.5012, 0.5006, 0.0821], ["Si", 0.7503, 0.7486, 0.0825], ["Si", 0.1294, 0.3762, 0.0409], ["Si", 0.3789, 0.1295, 0.0388], ["Si", 0.1234, 0.8825, 0.0449], ["Si", 0.3772, 0.6275, 0.04], ["Si", 0.6268, 0.3782, 0.0383], ["Si", 0.8755, 0.1281, 0.0437], ["Si", 0.621, 0.8697, 0.041], ["Si", 0.8764, 0.631, 0.0377], ["Si", 0.0223, 0.228, 0.0023], ["Si", 0.2273, 0.0208, 0.0024], ["Si", 0.98, 0.7924, 0.0013], ["Si", 0.2745, 0.4822, 0.9994], ["Si", 0.483, 0.2744, 0.995], ["Si", 0.7633, 0.9866, 0.0049], ["Si", 0.5178, 0.7289, 0.9957], ["Si", 0.7312, 0.5253, 0.9963], ["O", 0.7991, 0.0437, 0.8877], ["Nd", 0.5104, 0.7241, 0.5019], ["O", 0.2257, 0.5386, 0.9566], ["O", 0.9144, 0.8658, 0.5348], ["O", 0.0923, 0.8772, 0.4679], ["O", 0.1235, 0.1236, 0.9873], ["O", 0.4425, 0.2398, 0.5196], ["Nd", 0.7529, 0.517, 0.7473], ["Zn", 0.6301, 0.3932, 0.6284], ["O", 0.3735, 0.3756, 0.9857], ["Nd", 0.9413, 0.8852, 0.8992], ["Nd", 0.7632, 0.1974, 0.7567], ["Zn", 0.3174, 0.9784, 0.7365], ["O", 0.6107, 0.6218, 0.433], ["O", 0.0422, 0.5192, 0.4575], ["Zn", 0.7716, 0.2639, 0.5618], ["Nd", 0.1521, 0.4947, 0.7316], ["Zn", 0.0251, 0.9373, 0.7877], ["O", 0.3286, 0.5505, 0.7731], ["O", 0.1895, 0.0095, 0.7794], ["Nd", 0.6545, 0.7446, 0.6572], ["O", 0.0141, 0.8864, 0.7229], ["Nd", 0.5994, 0.9233, 0.9113], ["O", 0.6375, 0.7267, 0.5603], ["O", 0.2974, 0.7047, 0.4641], ["Zn", 0.7321, 0.5783, 0.5733], ["Nd", 0.4122, 0.0773, 0.6482], ["Zn", 0.4894, 0.4685, 0.7885], ["O", 0.0264, 0.5985, 0.9028], ["O", 0.5188, 0.0604, 0.4591], ["Zn", 0.2977, 0.5489, 0.8358], ["O", 0.3412, 0.3932, 0.6806], ["O", 0.4188, 0.1275, 0.7183], ["Zn", 0.2257, 0.3463, 0.637], ["O", 0.5316, 0.6387, 0.704], ["O", 0.6225, 0.057, 0.7822], ["Nd", 0.7617, 0.2414, 0.9335], ["O", 0.8116, 0.3691, 0.7896], ["Zn", 0.7712, 0.2203, 0.6638], ["O", 0.1369, 0.4932, 0.6213], ["O", 0.5384, 0.2404, 0.9505], ["O", 0.7141, 0.5457, 0.6333], ["Nd", 0.6123, 0.6128, 0.8655], ["Nd", 0.2396, 0.7454, 0.9287], ["O", 0.2812, 0.2015, 0.605], ["Zn", 0.278, 0.2367, 0.5461], ["Nd", 0.0489, 0.1397, 0.5967], ["O", 0.0915, 0.9209, 0.6009], ["Zn", 0.5065, 0.3983, 0.5366], ["O", 0.71, 0.2147, 0.4562], ["Nd", 0.3269, 0.9131, 0.8345], ["O", 0.76, 0.7595, 0.9069], ["O", 0.5604, 0.3381, 0.7554], ["Zn", 0.4763, 0.0602, 0.5205], ["O", 0.8709, 0.8915, 0.9874], ["O", 0.4202, 0.8565, 0.7646], ["O", 0.855, 0.2618, 0.614], ["O", 0.2682, 0.6691, 0.6974], ["Zn", 0.3919, 0.6949, 0.7438], ["Zn", 0.8789, 0.1275, 0.8459], ["O", 0.2731, 0.9571, 0.9606], ["O", 0.6552, 0.3953, 0.5667], ["Nd", 0.0383, 0.2384, 0.4887], ["O", 0.1548, 0.3726, 0.5351], ["O", 0.8548, 0.0982, 0.6971], ["O", 0.1339, 0.6639, 0.5313], ["O", 0.5841, 0.2478, 0.6558], ["Nd", 0.6321, 0.846, 0.7835], ["O", 0.2433, 0.3021, 0.4552], ["O", 0.4134, 0.8954, 0.5347], ["O", 0.4266, 0.0274, 0.8873], ["Nd", 0.7785, 0.0057, 0.4985], ["Zn", 0.573, 0.8929, 0.5768], ["O", 0.3948, 0.877, 0.4288], ["Zn", 0.4782, 0.3009, 0.7042], ["O", 0.9534, 0.2761, 0.8689], ["Nd", 0.4545, 0.2564, 0.8777], ["O", 0.1559, 0.1053, 0.5324], ["Nd", 0.1291, 0.7942, 0.6639], ["O", 0.8133, 0.5506, 0.8575], ["Nd", 0.9404, 0.6784, 0.502], ["Nd", 0.0996, 0.3939, 0.9132], ["O", 0.2345, 0.2319, 0.8943], ["Nd", 0.0139, 0.6243, 0.8333], ["Zn", 0.9183, 0.8617, 0.5908], ["O", 0.8476, 0.8418, 0.6409], ["O", 0.1572, 0.9367, 0.8834], ["Zn", 0.8119, 0.3752, 0.8475], ["O", 0.1521, 0.4442, 0.8396], ["O", 0.5281, 0.9052, 0.6329], ["O", 0.8917, 0.1702, 0.5352], ["O", 0.4526, 0.4662, 0.8487], ["O", 0.2381, 0.9806, 0.6819], ["O", 0.9522, 0.8329, 0.8274], ["O", 0.0456, 0.7766, 0.9573], ["Nd", 0.0819, 0.1258, 0.7153], ["O", 0.6209, 0.6232, 0.9851], ["O", 0.6337, 0.0375, 0.5488], ["Zn", 0.8539, 0.9251, 0.6935], ["O", 0.9427, 0.055, 0.4573], ["Zn", 0.0998, 0.5229, 0.5659], ["O", 0.614, 0.6137, 0.7936], ["O", 0.3628, 0.1839, 0.8168], ["O", 0.8895, 0.3561, 0.4308], ["O", 0.6706, 0.3008, 0.8747], ["Zn", 0.3999, 0.5532, 0.6809], ["Zn", 0.2528, 0.0636, 0.9124], ["O", 0.966, 0.2839, 0.9605], ["O", 0.9058, 0.5564, 0.5617], ["Zn", 0.9378, 0.7235, 0.7303], ["O", 0.9682, 0.5849, 0.7647], ["O", 0.5494, 0.8188, 0.8487], ["O", 0.153, 0.1033, 0.4329], ["O", 0.7628, 0.7865, 0.7233], ["O", 0.0792, 0.2539, 0.6586], ["O", 0.4309, 0.5494, 0.5263], ["O", 0.7525, 0.7843, 0.4644], ["O", 0.8083, 0.3645, 0.6996], ["O", 0.7806, 0.4786, 0.9517], ["O", 0.002, 0.6236, 0.684], ["Zn", 0.8535, 0.606, 0.9164], ["Nd", 0.1491, 0.2304, 0.8196], ["Zn", 0.478, 0.161, 0.7751], ["Zn", 0.5329, 0.2498, 0.4635], ["O", 0.1333, 0.2957, 0.7521], ["Nd", 0.2593, 0.5001, 0.4846], ["Nd", 0.9311, 0.4579, 0.6428], ["O", 0.7004, 0.0461, 0.9649], ["O", 0.2638, 0.71, 0.8574], ["Nd", 0.1878, 0.8822, 0.531], ["O", 0.4796, 0.419, 0.4514], ["O", 0.9423, 0.106, 0.7923], ["O", 0.4678, 0.7742, 0.9512]]}, "structure_after_r2scan": {"lattice_angstrom": [[10.88, 0.0, 0.0], [0.0, 10.88, 0.0], [0.0, 0.0, 32.725]], "sites_fractional": [["Si", 0.0659, 0.9767, 0.4364], ["Si", 0.2297, 0.2228, 0.4138], ["Si", 0.986, 0.4669, 0.415], ["Si", 0.2992, 0.7608, 0.4187], ["Si", 0.4852, 0.9878, 0.4149], ["Si", 0.7867, 0.2536, 0.4159], ["Si", 0.532, 0.5018, 0.4158], ["Si", 0.7177, 0.7296, 0.4206], ["Si", 0.1205, 0.3614, 0.371], ["Si", 0.3798, 0.1267, 0.3736], ["Si", 0.1357, 0.8648, 0.3797], ["Si", 0.386, 0.6129, 0.3748], ["Si", 0.6461, 0.3706, 0.3749], ["Si", 0.8907, 0.1074, 0.3751], ["Si", 0.6286, 0.8753, 0.3752], ["Si", 0.8706, 0.6203, 0.3795], ["Si", 0.9908, 0.2422, 0.3308], ["Si", 0.2475, 0.9977, 0.3338], ["Si", 0.0004, 0.7492, 0.3363], ["Si", 0.2495, 0.4967, 0.3332], ["Si", 0.506, 0.254, 0.3333], ["Si", 0.7533, 0.0025, 0.3331], ["Si", 0.502, 0.749, 0.3328], ["Si", 0.7542, 0.503, 0.3321], ["Si", 0.125, 0.125, 0.2909], ["Si", 0.375, 0.375, 0.2909], ["Si", 0.125, 0.625, 0.2909], ["Si", 0.375, 0.875, 0.2909], ["Si", 0.625, 0.125, 0.2909], ["Si", 0.875, 0.375, 0.2909], ["Si", 0.625, 0.625, 0.2909], ["Si", 0.875, 0.875, 0.2909], ["Si", 0.0, 0.0, 0.2493], ["Si", 0.25, 0.25, 0.2493], ["Si", 0.0, 0.5, 0.2493], ["Si", 0.25, 0.75, 0.2493], ["Si", 0.5, 0.0, 0.2493], ["Si", 0.75, 0.25, 0.2493], ["Si", 0.5, 0.5, 0.2493], ["Si", 0.75, 0.75, 0.2493], ["Si", 0.125, 0.375, 0.2078], ["Si", 0.375, 0.125, 0.2078], ["Si", 0.125, 0.875, 0.2078], ["Si", 0.375, 0.625, 0.2078], ["Si", 0.625, 0.375, 0.2078], ["Si", 0.875, 0.125, 0.2078], ["Si", 0.625, 0.875, 0.2078], ["Si", 0.875, 0.625, 0.2078], ["Si", 0.0, 0.25, 0.1662], ["Si", 0.25, 0.0, 0.1662], ["Si", 0.0, 0.75, 0.1662], ["Si", 0.25, 0.5, 0.1662], ["Si", 0.5, 0.25, 0.1662], ["Si", 0.75, 0.0, 0.1662], ["Si", 0.5, 0.75, 0.1662], ["Si", 0.75, 0.5, 0.1662], ["Si", 0.125, 0.125, 0.1247], ["Si", 0.375, 0.375, 0.1247], ["Si", 0.125, 0.625, 0.1247], ["Si", 0.375, 0.875, 0.1247], ["Si", 0.625, 0.125, 0.1247], ["Si", 0.875, 0.375, 0.1247], ["Si", 0.625, 0.625, 0.1247], ["Si", 0.875, 0.875, 0.1247], ["Si", 0.9977, 0.0033, 0.0853], ["Si", 0.2523, 0.2513, 0.0825], ["Si", 0.9991, 0.5028, 0.0809], ["Si", 0.2505, 0.7499, 0.0822], ["Si", 0.4995, 0.0011, 0.0814], ["Si", 0.7472, 0.2532, 0.0825], ["Si", 0.4975, 0.5038, 0.0819], ["Si", 0.7514, 0.7482, 0.0821], ["Si", 0.1293, 0.3791, 0.0404], ["Si", 0.38, 0.1316, 0.0387], ["Si", 0.1241, 0.8827, 0.0445], ["Si", 0.3756, 0.6311, 0.0374], ["Si", 0.623, 0.3786, 0.0399], ["Si", 0.8766, 0.1283, 0.043], ["Si", 0.6253, 0.873, 0.0405], ["Si", 0.8782, 0.6303, 0.0368], ["Si", 0.0231, 0.2306, 0.0022], ["Si", 0.2278, 0.024, 0.0028], ["Si", 0.9847, 0.7904, 0.9997], ["Si", 0.2693, 0.4848, 0.9964], ["Si", 0.4807, 0.2797, 0.9954], ["Si", 0.7697, 0.9853, 0.0031], ["Si", 0.5244, 0.735, 0.9947], ["Si", 0.7272, 0.5218, 0.9982], ["O", 0.8235, 0.0186, 0.8894], ["Nd", 0.5009, 0.7191, 0.5046], ["O", 0.2175, 0.5381, 0.9529], ["O", 0.918, 0.87, 0.5354], ["O", 0.1005, 0.8693, 0.4703], ["O", 0.1246, 0.1264, 0.9877], ["O", 0.4408, 0.2318, 0.5191], ["Nd", 0.7089, 0.5192, 0.7442], ["Zn", 0.6454, 0.3792, 0.6223], ["O", 0.3705, 0.3785, 0.984], ["Nd", 0.9483, 0.8442, 0.896], ["Nd", 0.7889, 0.2123, 0.7624], ["Zn", 0.3149, 0.9896, 0.7393], ["O", 0.6091, 0.6251, 0.4367], ["O", 0.0465, 0.526, 0.4565], ["Zn", 0.7798, 0.2766, 0.5581], ["Nd", 0.1462, 0.5051, 0.7333], ["Zn", 0.0301, 0.9316, 0.792], ["O", 0.312, 0.5538, 0.7762], ["O", 0.1927, 0.0158, 0.7847], ["Nd", 0.6482, 0.739, 0.6513], ["O", 0.0075, 0.8863, 0.7237], ["Nd", 0.6188, 0.9387, 0.9065], ["O", 0.6196, 0.7213, 0.5675], ["O", 0.3062, 0.6947, 0.4639], ["Zn", 0.7312, 0.5784, 0.5706], ["Nd", 0.4079, 0.0822, 0.6502], ["Zn", 0.4566, 0.4485, 0.7919], ["O", 0.9813, 0.6, 0.8985], ["O", 0.5243, 0.0568, 0.458], ["Zn", 0.2799, 0.5532, 0.8395], ["O", 0.318, 0.4017, 0.6819], ["O", 0.4149, 0.1358, 0.7188], ["Zn", 0.2104, 0.3388, 0.6378], ["O", 0.5337, 0.6271, 0.6997], ["O", 0.6342, 0.0765, 0.7749], ["Nd", 0.7608, 0.2419, 0.9346], ["O", 0.7941, 0.3971, 0.7933], ["Zn", 0.7535, 0.2148, 0.6687], ["O", 0.1029, 0.4631, 0.6166], ["O", 0.539, 0.2472, 0.951], ["O", 0.7249, 0.5415, 0.6318], ["Nd", 0.5647, 0.6445, 0.8591], ["Nd", 0.2592, 0.7587, 0.9321], ["O", 0.2741, 0.1961, 0.6063], ["Zn", 0.2788, 0.2344, 0.5467], ["Nd", 0.0494, 0.1339, 0.5946], ["O", 0.0865, 0.9207, 0.6038], ["Zn", 0.5054, 0.396, 0.5305], ["O", 0.7194, 0.2087, 0.4586], ["Nd", 0.3354, 0.9052, 0.8365], ["O", 0.7382, 0.7625, 0.9039], ["O", 0.5515, 0.3587, 0.7522], ["Zn", 0.473, 0.0507, 0.5176], ["O", 0.875, 0.8883, 0.9849], ["O", 0.4156, 0.8609, 0.7639], ["O", 0.8164, 0.2786, 0.6168], ["O", 0.2689, 0.6782, 0.7001], ["Zn", 0.4066, 0.6862, 0.7476], ["Zn", 0.8893, 0.1339, 0.8537], ["O", 0.274, 0.963, 0.9603], ["O", 0.6551, 0.3995, 0.5609], ["Nd", 0.0463, 0.2277, 0.4881], ["O", 0.1497, 0.365, 0.5339], ["O", 0.8501, 0.0995, 0.7014], ["O", 0.1331, 0.66, 0.5319], ["O", 0.5693, 0.252, 0.6555], ["Nd", 0.622, 0.8655, 0.7763], ["O", 0.2383, 0.3071, 0.4548], ["O", 0.401, 0.8896, 0.5348], ["O", 0.4183, 0.0369, 0.8847], ["Nd", 0.7835, 0.0044, 0.4989], ["Zn", 0.5565, 0.8928, 0.5778], ["O", 0.3958, 0.8748, 0.43], ["Zn", 0.4642, 0.3104, 0.7025], ["O", 0.9134, 0.2979, 0.8751], ["Nd", 0.4424, 0.2573, 0.8813], ["O", 0.1581, 0.0985, 0.5338], ["Nd", 0.1293, 0.8053, 0.6688], ["O", 0.7501, 0.5418, 0.8597], ["Nd", 0.9491, 0.6893, 0.4962], ["Nd", 0.077, 0.4044, 0.9112], ["O", 0.2135, 0.2305, 0.8899], ["Nd", 0.9498, 0.5807, 0.829], ["Zn", 0.9112, 0.8603, 0.5913], ["O", 0.8322, 0.8486, 0.6406], ["O", 0.1679, 0.9101, 0.8847], ["Zn", 0.753, 0.3675, 0.8491], ["O", 0.1304, 0.4547, 0.839], ["O", 0.5147, 0.9055, 0.6345], ["O", 0.898, 0.1694, 0.5383], ["O", 0.441, 0.4631, 0.851], ["O", 0.2308, 0.994, 0.6854], ["O", 0.9668, 0.7997, 0.8248], ["O", 0.0558, 0.7704, 0.9567], ["Nd", 0.0737, 0.125, 0.7147], ["O", 0.6238, 0.6251, 0.9848], ["O", 0.6284, 0.0188, 0.5453], ["Zn", 0.844, 0.9259, 0.6943], ["O", 0.9515, 0.0467, 0.4594], ["Zn", 0.0726, 0.5163, 0.5628], ["O", 0.5763, 0.6386, 0.7877], ["O", 0.3709, 0.2276, 0.8123], ["O", 0.8994, 0.3496, 0.4336], ["O", 0.6539, 0.2441, 0.8739], ["Zn", 0.3871, 0.5592, 0.68], ["Zn", 0.2421, 0.0616, 0.9102], ["O", 0.9662, 0.2845, 0.9599], ["O", 0.8928, 0.5615, 0.5487], ["Zn", 0.9254, 0.7182, 0.7262], ["O", 0.9506, 0.5765, 0.7585], ["O", 0.5561, 0.8538, 0.8423], ["O", 0.1614, 0.1002, 0.4361], ["O", 0.7501, 0.7821, 0.7201], ["O", 0.0622, 0.2393, 0.6575], ["O", 0.4218, 0.5464, 0.5276], ["O", 0.7568, 0.79, 0.4653], ["O", 0.7995, 0.358, 0.7049], ["O", 0.7701, 0.4641, 0.954], ["O", 0.0101, 0.6278, 0.6811], ["Zn", 0.8061, 0.5975, 0.9149], ["Nd", 0.1615, 0.2349, 0.8162], ["Zn", 0.4888, 0.1753, 0.7737], ["Zn", 0.5388, 0.2426, 0.4623], ["O", 0.1176, 0.3008, 0.7502], ["Nd", 0.2515, 0.4995, 0.487], ["Nd", 0.9211, 0.448, 0.65], ["O", 0.7049, 0.0499, 0.9639], ["O", 0.3333, 0.7061, 0.8659], ["Nd", 0.1816, 0.8775, 0.5345], ["O", 0.4862, 0.4165, 0.4548], ["O", 0.9535, 0.11, 0.7986], ["O", 0.4786, 0.7857, 0.95]]}, "definitions": "The barrier for holes is the channel's valence edge less the insulator's, and that for electrons is the insulator's conduction edge less the channel's. By our own rule, the glass's valence edge passes over one filled level for every 20 anions, which in oxides usually puts it 0.2 to 0.7 eV under the highest, and with nitrogen can put it further. Its conduction edge passes over up to as many empty levels that are spread over fewer than ten atoms.", "run_times": ["r²SCAN and HSE06 on the channel's crystal in our DFT code (8 atoms): 26 s on 16 vCPUs (Intel Xeon).", "melt, quench and vibrations of the glass with PET-MAD, 6 runs (108 atoms): 2,023 to 2,777 s each on 4 vCPUs (AMD EPYC).", "r²SCAN relaxation of the glass in our DFT code, 6 runs (108 atoms): 214 to 611 s each on 16 vCPUs (AMD EPYC, Intel Xeon).", "levels of the glass in our DFT code, once with HSE06 and twice with dielectric-dependent PBE0, 6 runs (108 atoms): 543 to 643 s each on 16 vCPUs (Intel Xeon).", "melt and quench of the insulator on the channel with PET-MAD, 10 runs (221 atoms): 904 to 1,437 s each on 16 vCPUs (AMD EPYC).", "r²SCAN relaxation of the stack in our DFT code, 10 runs (221 atoms): 202 to 456 s each on 16 vCPUs (AMD EPYC, Intel Xeon)."]}